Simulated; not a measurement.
{"formula": "MnF2", "space_group": "P4_2/mnm", "property": "sound speeds, the Debye temperature, and rough estimates of the thermal conductivity", "method": {"name": "Christoffel's equation for sound, starting from the crystal as relaxed in r²SCAN+D3", "program": "dft", "run_in": "r²SCAN+D3", "by_quantity": ["Debye temperature, longitudinal speed of sound, transverse speed of sound: r²SCAN+D3, from the elastic constants"], "in_general": "The elastic constants, from strained cells in the ground state's own method, give the speeds and the Debye temperature. Cahill's model gives the conductivity of a glass, and Slack's formula a rough one for the crystal, with no scattering calculated and the anharmonicity guessed from Poisson's ratio. In our test on 51 measured crystals, with r²SCAN's elastic constants, Slack's was typically off by a factor of 2.6, either way. The ground state's own program gives the stresses. Our own scripts fit the elastic constants to them, and apply the published formulas."}, "caution": "Some of these results are doubtful; see the notes after them.", "structure": {"cell": {"a": 4.851, "c": 3.287}, "sites": [["Mn", "2a", 0, 0, 0], ["F", "4f", 0.3037, 0.3037, 0]], "relaxed_in": "r²SCAN+D3", "starting_structure": "a measured one from the Crystallography Open Database"}, "values": {"longitudinal_sound_speed_of_a_polycrystal_in_km/s": 5.84, "shear_sound_speed_of_a_polycrystal_in_km/s": 2.64, "Debye_mean_of_the_sound_speeds_in_km/s": 2.87, "highest_sound_speed_in_any_direction_in_km/s": 6.63, "lowest_sound_speed_in_any_direction_in_km/s": 1.39, "acoustic_impedance_of_a_polycrystal_in_MRayl": 23.3, "Debye_temperature_from_the_elastic_constants_in_K": 364, "least_lattice_thermal_conductivity_at_300_K_by_Cahill's_model_in_W/(m_K)": 0.97, "lattice_thermal_conductivity_at_300_K_by_Slack's_formula_in_W/(m_K)": 1.9}, "notes_on_the_results": {"notes": ["Sound, from the elastic constants by the DFT code's r²SCAN+D3: in a polycrystal 5.84 km/s lengthwise and 2.64 in shear, from a bulk modulus of 99.1 GPa, a shear modulus of 27.8 GPa and a density of 3.99 g/cm³. Its acoustic impedance is 23.3 MRayl.", "The three waves' speeds in km/s are 5.22, 4.32 and 2.66 along a; 6.56, 2.66 and 2.66 along c. Over all directions they range from 1.39 to 6.63.", "Debye temperature: 364 K, from a mean speed of 2.87 km/s, which is over the single crystal's directions and weights the slowest waves most.", "Cahill's model gives 0.97 W/(m K) at 300 K for the conductivity that its lattice would have as a glass, which is roughly the least that it could have.", "Slack's formula gives 1.9 W/(m K) at 300 K, for 6 atoms in the primitive cell and a Grüneisen parameter of 2.33, which is only guessed from Poisson's ratio, 0.37. No scattering of phonons was calculated."], "on_the_method": {"caveats": ["D3's coefficients change steeply with this crystal's size, which may have given it a false cell, energy, modulus or magnetic order."]}}, "run_times": {"this_calculation": ["r²SCAN+D3 relaxation in a fixed cell for the elastic constants, 2 runs (6 atoms, 216 k-points, spin-polarised, 5 steps): 21 to 22 s each on 16 vCPUs (Intel Xeon).", "r²SCAN+D3 relaxation in a fixed cell for the elastic constants, 3 runs (6 atoms, 216 k-points, spin-polarised): from 13 s (1 step) to 39 s (4 steps) on 4 vCPUs (Intel Xeon), summing to 78 s.", "Together these used 17 vCPU-minutes."]}}